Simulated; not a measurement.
{"formula": "Ca9In3O2", "space_group": "C2/m", "property": "vacancy", "of": {"defect": "O vacancy", "charge": 0}, "method": {"name": "r²SCAN supercell, relaxed in a fixed cell", "program": "dft", "known_error": "In 25 pure metals the vacancy's energy was 0.3 eV from the measured one on average and up to 1.1 eV off, and O's in twelve oxides 0.8 eV and up to 1.9; no alloy or metallic compound was checked, and of magnetic compounds only two oxides, whose O vacancies were 0.3 and 0.9 eV too high."}, "notes": ["It is in a ferrimagnetic supercell of 112 atoms that repeats every 11.3 Å.", "In the compound the chemical potential of O is at most its element's, and wherever it is lower, the vacancy costs less by as much.", "The remaining notes are on the crystal's structure and ground state.", "r²SCAN can give a metal moments that are too large, or that the real one lacks, and can choose the wrong order."], "values": {"formation_energy_with_its_atom_put_in_its_element_eV": 6.9, "the_same_with_no_atom_moved_eV": 7.11, "element_as": "O₂ molecules", "change_of_net_moment_muB": 0.5}, "structure": {"cell": {"a": 11.847, "b": 7.118, "c": 8.568, "beta": 93.55}, "sites": [["Ca", "2a", 0, 0, 0], ["Ca", "4e", 0.25, 0.25, 0], ["Ca", "4i", 0.3341, 0, 0.3219], ["Ca", "8j", 0.0915, 0.2379, 0.3236], ["In", "2b", 0, 0.5, 0], ["In", "4i", 0.1645, 0, 0.663], ["O", "4i", 0.1688, 0, 0.1646]], "relaxed_in": "r²SCAN", "starting_structure": "a calculated one from the Alexandria database"}, "ground_state": {"method": "r²SCAN", "program": "dft", "energy_above_hull_meV_per_atom": 22, "magnetic_order": "ferrimagnetic", "kind_of_order_is_decided_in_this_method": false}, "notes_on_the_results": {"notes": ["A magnetic order or a slight distortion makes its O atoms unlike, and this is the cheapest that was calculated.", "Relaxing moves the nearest atoms: 6 Ca by 0.11 Å outwards on average.", "A learned potential (PET-OMat) gave DFT its first guesses, and found no other low minimum by pushing the atoms around this vacancy. Also relaxed: another O, at the same energy (its largest move is Ca's 0.14 Å); a third O, 0.01 eV higher (its largest move is Ca's 0.14 Å); a fourth O, 0.01 eV higher (its largest move is Ca's 0.14 Å).", "The remaining notes are on the crystal's structure and ground state.", "The crystal's relaxation began in space group P-3m1 with 14 atoms in the primitive cell, and didn't keep that symmetry."]}, "run_times": {"this_property": ["Choice of a supercell: 1 s on 16 vCPUs (AMD EPYC).", "The learned potential PET-OMat, relaxations of a supercell with a vacancy (111 atoms, 4 defect positions): 58 s on 16 vCPUs (AMD EPYC).", "r²SCAN relaxation in a fixed cell, 5 runs (8 k-points, spin-polarised): from 9.7 min (112 atoms, 4 steps) to 26 min (111 atoms, 4 steps) on 16 vCPUs (Intel Xeon), summing to 94 min.", "r²SCAN single point, 6 runs (spin-polarised): from 4.5 min (56 atoms, 16 k-points) to 32 min (56 atoms, 120 k-points) on 16 vCPUs (Intel Xeon), summing to 1.8 h.", "r²SCAN single point, 4 runs (111 atoms, 60 k-points, spin-polarised): 83 min to 1.8 h each on 32 vCPUs (Intel Xeon), summing to 6.2 h.", "Together these used 254 vCPU-hours.", "Its runs, timed or not, include those on the perfect crystal, but not any shared ones behind its element's energy."]}}